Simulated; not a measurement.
{"formula": "FeAl2I8", "space_group": "C2/m", "property": "magnetic ordering temperature, exchange couplings and magnons", "method": {"name": "r²SCAN+U+rVV10 (U = 2.5 eV on Fe) fit to collinear orders' energies, with a classical Monte Carlo", "program": "The DFT code and UppASD 6.0.2", "known_error": "On oxides and fluorides with a U it was mostly too low, and came within a quarter of the measured ordering temperature for 7 of 9 in our first test but only 1 of 11 in a second, where it gave 0.1 to 2 times the measured one, and it was far too high for a ferromagnetic iodide."}, "notes": ["The couplings are from the energies of collinear orders, with the relaxed crystal held. 10 runs were made, in cells of up to 22 atoms. The k-meshes have 12 to 16 points.", "The magnons are from linear spin-wave theory without anisotropy.", "The Curie–Weiss temperature is much rougher than an ordering temperature, and can have the wrong sign where couplings compete.", "A coupling's neighbours are the number of such pairs that an atom of its first site has, on average.", "With the same couplings, quantum spins S would have mean-field and Curie–Weiss temperatures (S + 1)/S times as large as these classical ones.", "With a U the couplings and magnons may still be too strong. Classical spins order too low, which can hide that in the temperature.", "The values leave out spin–orbit coupling.", "The remaining notes are on the crystal's structure and ground state.", "In our tests on five chlorides and bromides, the gap in r²SCAN with a U was up to 1.5 eV too narrow.", "With spin–orbit coupling a gap in r²SCAN+U+rVV10 is usually too narrow, so it needn't be nearer the real one than the gap without.", "r²SCAN+U+rVV10 can choose the wrong magnetic order, or give one to a crystal that really has none."], "caution": "The crystal's structure or ground state is in some doubt; see the notes after the results.", "structure": {"cell": {"a": 14.387, "b": 8.677, "c": 6.797, "beta": 87.77}, "sites": [["Fe", "2a", 0, 0, 0], ["Al", "4i", 0.1724, 0, 0.3796], ["I", "4i", 0.1714, 0, 0.7573], ["I", "4i", 0.3401, 0, 0.268], ["I", "8j", 0.082, 0.2286, 0.2397]], "relaxed_in": "r²SCAN+U+rVV10 (U = 2.5 eV on Fe)", "starting_structure": "a calculated one, made by putting other elements into a structure from the Materials Project or the Crystallography Open Database and relaxing it with the learned potential PET-OMat"}, "values": {"neel_temperature_K": 2.5, "mean_field_temperature_K": 3.6, "curie_weiss_temperature_K": -3.9, "model_keeps_the_order": true, "magnon_bandwidth_meV": 0.48, "fastest_magnon_speed_km_per_s": 0.43, "slowest_magnon_speed_km_per_s": 0.22, "mean_spins_with_what_they_induce_μB": {"Fe": 4.0}, "chief_couplings": [{"pair": "Fe–Fe", "distance_Å": 6.8, "neighbours": 2, "spins": "opposed", "J_meV": -0.17}, {"pair": "Fe–Fe", "distance_Å": 8.4, "neighbours": 4, "spins": "opposed", "J_meV": -0.16}, {"pair": "Fe–Fe", "distance_Å": 8.68, "neighbours": 2, "spins": "parallel", "J_meV": -0.02}]}, "ground_state": {"method": "r²SCAN+U+rVV10", "program": "dft", "energy_above_hull_meV_per_atom": 0, "magnetic_order": "antiferromagnetic"}, "notes_on_the_results": {"notes": ["They are fitted to E = −Σ J e·e over pairs of unit vectors, so a positive J favours parallel spins. There are 3 couplings, out to 8.7 Å, which take in those of longer bonds. The fit misses the energies by 0.01 meV per spin, where those energies span 0.97 meV per spin.", "All of one atom's couplings add up to: Fe +0.92 meV. In such a sum each counts as positive where it favours this order. In the model, parallel spins lie 0.97 meV per spin above this order, with the structure held.", "In the model this order is stable against every small turn, so no spiral, canting or other order lies lower.", "The remaining notes are on the crystal's structure and ground state.", "The crystal's relaxation moved far from the starting structure.", "The ground state's band edges weren't searched for again with spin–orbit coupling, so its gap with that may be too wide."]}, "run_times": {"this_property": ["r²SCAN+U+rVV10 single point, 10 runs (22 atoms, spin-polarised): from 8 s to 31 s (both of those: 12 k-points) on 16 vCPUs, summing to 3.0 min.", "UppASD, classical Heisenberg Monte Carlo temperature scan with the model's ground state and spin waves (2 spins and 8 couplings per cell, supercells of some thousands of spins): 20 s on 16 vCPUs (AMD EPYC).", "Together these used 53 vCPU-minutes."]}}